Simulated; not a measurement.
{"subject": "A step of wet etching: the Si–N bond of Si(NHSiH₃)₂(NH₂)–NH₂, attacked in water by HF, with 3 further water molecules", "context": "The cluster is a free molecule that stands for one site of silicon nitride, with no lattice to hold it. The etchant is met in dilute HF. Clusters and etchants are crossed systematically, so this needn't be a workable etch, and one step's rate isn't a film's etch rate.", "cluster_smiles": "N[Si:1](N[SiH3])(N[SiH3])[NH2:2]", "etchant_smiles": "[FH:3]", "numbered_atoms": "1 is the centre, 2 leaves it, and 3 or an atom like it attacks. Protons on N, O, S and halogens are free to move, so the names are of the starting forms.", "total_charge": 0, "method": {"search": "A learned potential (OrbMol-v2), with a correction for the solvent that we fitted to DFT, searched at random for the complexes, intermediates and saddles, with protons passing directly or by way of the other molecules. It kept only paths on which the named etchant breaks the named bond, though a water may bind the centre too, and which leave the cluster's other bonds whole. So an attack by another of the molecules, on another bond or on a capping group may be faster. Most of that search ran on a quicker network that we taught to copy the potential, which then refined the lowest. All structures are closed shells, so no path by way of radicals, or of the solid's own electrons and holes, was searched.", "structures_and_vibrations": "B3LYP-D4 in PySCF, in a C-PCM continuum of water with SMD's radii (but at least 2 Å for metals), then converged the lowest candidates, followed each saddle downhill to both its ends by relaxations in short steps, and gave the vibrations, by differences of its forces. Its basis is def2-SVP on H to F, and def2-TZVP on heavier atoms without the main groups' f functions, with diffuse functions on N, chalcogens and halogens. Every structure, vibration and energy here is from DFT or beyond. ", "energies": "Final energies are single points by PySCF, in the def2-TZVPD basis with density fitting, in SMD's continuum of water at 25 °C, with SMD18's radii for Br and I and at least 2 Å for each metal. Elements past Kr have def2's scalar-relativistic core potentials, and there is no other relativity, no spin–orbit coupling and no counterpoise correction. The second continuum is C-PCM, with 1.2 times the van der Waals radii (1.32 Å for H, and at least 2.4 Å for metals) and no surface tensions. The values in a vacuum are on the same structures. There most ions with two or more negative charges don't bind their last electrons, which only the basis holds in. CCSD(T) is a composite estimate of its basis limit in a vacuum, with ωB97M-V's solvation energy added: Hartree–Fock in quadruple zeta, MP2's correlation extrapolated from triple and quadruple zeta (both by PySCF), and Psi4's DLPNO-CCSD(T) less its local MP2 in triple zeta, with its normal cut-offs, but for a tight one on pairs and looser ones on triples. The bases are jun-cc-pV(n+d)Z for H, B to F and Al to Cl, cc-pwCVnZ for the d block, and aug-cc-pwCVnZ less its highest diffuse shell for the heavier p block, with core potentials from Cu on. The d block's outer cores and the heavier p block's d shells are correlated, and other cores are frozen. On 14 small reactions of ours, the local approximation was 0.014 eV (0.6% of their mean size) from canonical CCSD(T) on average, and at most 0.04 eV (3%), and bound every complex a little too weakly.", "charges_and_bond_orders": "Charges, Wiberg's bond orders (both in intrinsic atomic orbitals) and frontier levels are ωB97M-V's in SMD. Atoms are numbered by their lines in that point's own structure, and angles are in degrees.", "free_energies": "A free energy adds to each method's energy the zero-point and thermal terms of a rigid rotor and harmonic oscillator, with Grimme's free-rotor entropy for soft modes, at 1 mol/L. Each state is the lowest arrangement that was found for it, with no symmetry number or entropy of conformers, so values are for one bond. Changes of conformer and of hydrogen bonds, the moves of protons away from an intermediate's centre or within the reactants' and products' complexes, and a metal's uptake of water are all taken to be fast.", "barriers_and_rates": "The barrier is the largest rise in free energy along the path, from the separate reactants, their complex, or any intermediate that is reached before that rise's top. B3LYP-D4, with estimated thermal terms, judges which minima off the path are so reached. But where such a minimum seemed deep enough to raise the barrier, and its way in lay within about 30 kJ/mol of that top, ωB97M-V at 25 °C settles it for all methods. Every method's barrier is along the path that is lowest by ωB97M-V, which needn't be its own lowest. Rates are Eyring's, with no tunnelling or recrossing. The continuum is that of pure water at 25 °C at every temperature, which is a rough stand-in for a hot or concentrated bath, and its own entropy is counted in the energy. Bringing molecules together costs a gas's entropy here, so a barrier from the separate reactants probably grows too fast with temperature, by roughly 15 kJ/mol in 100 K, and these rates give no reliable activation energy."}, "known_errors": "These calculations missed their check against measurements, in every method. On 31 measured rates of molecules in water, ωB97M-V's barriers are 13 kJ/mol (17%) off on average, which is over a hundredfold in rate. It orders 49 of 53 clearly different pairs of molecules' rates rightly, but its differences are about as far off as the measured ones are large. Against 19 etch rates of Si, Ge and their compounds, each taken as one site's barrier, it's 27 kJ/mol (30%) off, and orders only 16 of 21 clear pairs rightly, so it doesn't predict selectivities. Its 22 activation energies are 30 kJ/mol (51%) too low on average. No molecule tested an oxidation, fluoride's attack on Si, or any bond of Si or Ge but Si–O, and nothing tested HfO₂, ZrO₂, a low-k film or any III–V compound but AlN. For Si–N bonds, ωB97M-V's barriers are 38 kJ/mol (40%) too low on average against six etch rates of silicon nitride, and they wrongly make it faster than silica in dilute HF. In our own tests, three new searches in place of the one, with an earlier and less thorough way of following them up, moved 102 barriers by 4 kJ/mol (6%) on average, 13 of them by over 10, and by at most 26. Converging and vibrating the structures again in a triple-zeta basis on every atom moved 21 smaller cases' barriers by 1.2 kJ/mol (1.4%) on average, and by at most 4. The forces leave out the grid's response. Adding it, on a finer grid, moved 34 structures' free energies by 0.3 kJ/mol on average (0.4% of a typical barrier), and by at most 3.", "separate_reactants": {"about": "The zero of every level is the cluster alone at 1 mol/L, and the etchant together with its waters at 1 mol/L, each in the continuum.", "cluster": {"centre": "Si2", "centre's_charge": 1.74, "centre's_neighbours": [{"atoms": "Si2–N3", "group": "NH₂, which leaves", "length_ang": 1.723, "bond_order": 0.78, "charge": -1.05, "hydrogen_bonds_accepted": 0}, {"atoms": "Si2–N1", "group": "NH₂", "length_ang": 1.717, "bond_order": 0.82, "charge": -1.05, "hydrogen_bonds_accepted": 0, "angle_from_the_leaving_atom": 124}, {"atoms": "Si2–N4", "group": "NH(Si)", "length_ang": 1.727, "bond_order": 0.76, "charge": -1.2, "hydrogen_bonds_accepted": 0, "angle_from_the_leaving_atom": 103}, {"atoms": "Si2–N6", "group": "NH(Si)", "length_ang": 1.727, "bond_order": 0.76, "charge": -1.2, "hydrogen_bonds_accepted": 0, "angle_from_the_leaving_atom": 103}], "highest_filled_eV": -9.36, "lowest_empty_eV": 0.837}, "etchant_with_its_waters": {"molecules": "HF + 3 H₂O", "highest_filled_eV": -11.694}}, "mechanism": "associative: the centre takes a new group, and the bond breaks afterwards", "lowest_path_found": [{"point": "the reactants' complex", "molecules": "Si₃H₁₃N₄⁺ + F⁻ + 3 H₂O", "free_energy_at_25_C_kJ_per_mol": {"ωB97M-V": -1.0, "PBE0-D3(BJ)": -7.7, "r²SCAN-D4": -6.5, "LC-ωPBE-D3(BJ)": -7.2, "CCSD(T)": 6.2, "ωB97M-V in C-PCM": 8.0}, "energy_without_thermal_terms_by_ωB97M-V_kJ_per_mol": -59.8, "centre": "Si2", "centre's_charge": 1.78, "centre's_neighbours": [{"atoms": "Si2–N7", "group": "NH₃, which leaves", "length_ang": 1.825, "bond_order": 0.57, "charge": -0.81, "hydrogen_bonds_accepted": 0}, {"atoms": "Si2–N1", "group": "NH₂", "length_ang": 1.694, "bond_order": 0.86, "charge": -1.04, "hydrogen_bonds_accepted": 0, "angle_from_the_leaving_atom": 103}, {"atoms": "Si2–N3", "group": "NH(Si)", "length_ang": 1.701, "bond_order": 0.83, "charge": -1.19, "hydrogen_bonds_accepted": 0, "angle_from_the_leaving_atom": 108}, {"atoms": "Si2–N5", "group": "NH(Si)", "length_ang": 1.7, "bond_order": 0.8, "charge": -1.2, "hydrogen_bonds_accepted": 0, "angle_from_the_leaving_atom": 106}]}, {"point": "saddle 1", "what": "Between the two ends of its descents, Si2–F8 forms.", "unstable_mode_per_cm": "93i", "that_mode_mostly_changes": ["Si2–F8"], "free_energy_at_25_C_kJ_per_mol": {"ωB97M-V": 12.6, "PBE0-D3(BJ)": 18.2, "r²SCAN-D4": 11.2, "LC-ωPBE-D3(BJ)": 13.9, "CCSD(T)": 19.5, "ωB97M-V in C-PCM": 26.2}, "energy_without_thermal_terms_by_ωB97M-V_kJ_per_mol": -54.2, "centre": "Si2", "centre's_charge": 1.75, "centre's_neighbours": [{"atoms": "Si2–N7", "group": "NH₂, which leaves", "length_ang": 1.714, "bond_order": 0.83, "charge": -1.01, "hydrogen_bonds_accepted": 1}, {"atoms": "Si2–N1", "group": "NH₃", "length_ang": 1.86, "bond_order": 0.52, "charge": -0.77, "hydrogen_bonds_accepted": 0, "angle_from_the_leaving_atom": 107}, {"atoms": "Si2–N3", "group": "NH(Si)", "length_ang": 1.702, "bond_order": 0.84, "charge": -1.17, "hydrogen_bonds_accepted": 0, "angle_from_the_leaving_atom": 128}, {"atoms": "Si2–N5", "group": "NH(Si)", "length_ang": 1.726, "bond_order": 0.78, "charge": -1.19, "hydrogen_bonds_accepted": 0, "angle_from_the_leaving_atom": 103}, {"atoms": "Si2–F8", "group": "F", "length_ang": 2.439, "bond_order": 0.12, "charge": -0.67, "hydrogen_bonds_accepted": 2, "angle_from_the_leaving_atom": 78}]}, {"point": "intermediate 1", "what": "an adduct", "molecules": "Si₃H₁₃N₄F + 3 H₂O", "free_energy_at_25_C_kJ_per_mol": {"ωB97M-V": -46.5, "PBE0-D3(BJ)": -43.9, "r²SCAN-D4": -49.9, "LC-ωPBE-D3(BJ)": -48.0, "CCSD(T)": -44.3, "ωB97M-V in C-PCM": -37.7}, "energy_without_thermal_terms_by_ωB97M-V_kJ_per_mol": -118.1, "note": "It's the same molecule as intermediate 2, but for its conformer and any protons away from the centre, with a like group named as the one that leaves. So no saddle need be crossed between them.", "centre": "Si2", "centre's_charge": 1.75, "centre's_neighbours": [{"atoms": "Si2–N7", "group": "NH₂, which leaves", "length_ang": 1.753, "bond_order": 0.74, "charge": -1.0, "hydrogen_bonds_accepted": 1}, {"atoms": "Si2–N1", "group": "NH₃", "length_ang": 1.991, "bond_order": 0.43, "charge": -0.77, "hydrogen_bonds_accepted": 0, "angle_from_the_leaving_atom": 89}, {"atoms": "Si2–N3", "group": "NH(Si)", "length_ang": 1.758, "bond_order": 0.71, "charge": -1.17, "hydrogen_bonds_accepted": 1, "angle_from_the_leaving_atom": 118}, {"atoms": "Si2–N5", "group": "NH(Si)", "length_ang": 1.738, "bond_order": 0.76, "charge": -1.18, "hydrogen_bonds_accepted": 0, "angle_from_the_leaving_atom": 123}, {"atoms": "Si2–F8", "group": "F", "length_ang": 1.735, "bond_order": 0.45, "charge": -0.62, "hydrogen_bonds_accepted": 0, "angle_from_the_leaving_atom": 91}]}, {"point": "intermediate 2", "what": "an adduct", "molecules": "Si₃H₁₃N₄F + 3 H₂O", "free_energy_at_25_C_kJ_per_mol": {"ωB97M-V": -46.1, "PBE0-D3(BJ)": -43.2, "r²SCAN-D4": -50.2, "LC-ωPBE-D3(BJ)": -45.3, "CCSD(T)": -44.1, "ωB97M-V in C-PCM": -42.2}, "energy_without_thermal_terms_by_ωB97M-V_kJ_per_mol": -117.7, "note": "It's the same molecule as intermediate 1, but for its conformer and any protons away from the centre, with a like group named as the one that leaves. So no saddle need be crossed between them.", "centre": "Si2", "centre's_charge": 1.76, "centre's_neighbours": [{"atoms": "Si2–N7", "group": "NH₃, which leaves", "length_ang": 1.99, "bond_order": 0.43, "charge": -0.78, "hydrogen_bonds_accepted": 0}, {"atoms": "Si2–N1", "group": "NH₂", "length_ang": 1.76, "bond_order": 0.72, "charge": -1.0, "hydrogen_bonds_accepted": 1, "angle_from_the_leaving_atom": 90}, {"atoms": "Si2–N3", "group": "NH(Si)", "length_ang": 1.741, "bond_order": 0.74, "charge": -1.18, "hydrogen_bonds_accepted": 0, "angle_from_the_leaving_atom": 90}, {"atoms": "Si2–N5", "group": "NH(Si)", "length_ang": 1.743, "bond_order": 0.75, "charge": -1.18, "hydrogen_bonds_accepted": 0, "angle_from_the_leaving_atom": 90}, {"atoms": "Si2–F8", "group": "F", "length_ang": 1.74, "bond_order": 0.45, "charge": -0.63, "hydrogen_bonds_accepted": 0, "angle_from_the_leaving_atom": 180}]}, {"point": "saddle 2", "what": "Between the two ends of its descents, Si2–N7 breaks.", "unstable_mode_per_cm": "65i", "that_mode_mostly_changes": ["Si2–N7"], "free_energy_at_25_C_kJ_per_mol": {"ωB97M-V": -27.4, "PBE0-D3(BJ)": -19.7, "r²SCAN-D4": -25.9, "LC-ωPBE-D3(BJ)": -21.6, "CCSD(T)": -23.4, "ωB97M-V in C-PCM": -25.5}, "energy_without_thermal_terms_by_ωB97M-V_kJ_per_mol": -81.7, "centre": "Si2", "centre's_charge": 1.82, "centre's_neighbours": [{"atoms": "Si2–N7", "group": "NH₃, which leaves", "length_ang": 2.771, "bond_order": 0.11, "charge": -0.84, "hydrogen_bonds_accepted": 0}, {"atoms": "Si2–N1", "group": "NH₂", "length_ang": 1.725, "bond_order": 0.79, "charge": -1.0, "hydrogen_bonds_accepted": 1, "angle_from_the_leaving_atom": 77}, {"atoms": "Si2–N3", "group": "NH(Si)", "length_ang": 1.708, "bond_order": 0.79, "charge": -1.19, "hydrogen_bonds_accepted": 0, "angle_from_the_leaving_atom": 80}, {"atoms": "Si2–N5", "group": "NH(Si)", "length_ang": 1.711, "bond_order": 0.78, "charge": -1.19, "hydrogen_bonds_accepted": 0, "angle_from_the_leaving_atom": 83}, {"atoms": "Si2–F8", "group": "F", "length_ang": 1.66, "bond_order": 0.55, "charge": -0.61, "hydrogen_bonds_accepted": 0, "angle_from_the_leaving_atom": 171}]}, {"point": "the products' complex", "molecules": "Si₃H₁₂N₃OF + NH₃ + 2 H₂O", "free_energy_at_25_C_kJ_per_mol": {"ωB97M-V": -90.9, "PBE0-D3(BJ)": -84.9, "r²SCAN-D4": -95.7, "LC-ωPBE-D3(BJ)": -87.7, "CCSD(T)": -89.2, "ωB97M-V in C-PCM": -88.3}, "energy_without_thermal_terms_by_ωB97M-V_kJ_per_mol": -162.8, "centre": "Si2", "centre's_charge": 1.8, "centre's_neighbours": [{"atoms": "Si2–N7", "group": "NH₃, which leaves", "length_ang": 4.995, "bond_order": 0, "charge": -0.84, "hydrogen_bonds_accepted": 1}, {"atoms": "Si2–N1", "group": "NH₃", "length_ang": 1.967, "bond_order": 0.44, "charge": -0.77, "hydrogen_bonds_accepted": 0}, {"atoms": "Si2–N3", "group": "NH(Si)", "length_ang": 1.735, "bond_order": 0.76, "charge": -1.18, "hydrogen_bonds_accepted": 0}, {"atoms": "Si2–N5", "group": "NH(Si)", "length_ang": 1.733, "bond_order": 0.75, "charge": -1.18, "hydrogen_bonds_accepted": 0}, {"atoms": "Si2–F8", "group": "F", "length_ang": 1.738, "bond_order": 0.46, "charge": -0.62, "hydrogen_bonds_accepted": 0}, {"atoms": "Si2–O9", "group": "OH", "length_ang": 1.697, "bond_order": 0.66, "charge": -0.89, "hydrogen_bonds_accepted": 1}]}], "barrier": {"at_25_C_kJ_per_mol": {"ωB97M-V": 19.1, "PBE0-D3(BJ)": 25.9, "r²SCAN-D4": 24.4, "LC-ωPBE-D3(BJ)": 26.4, "CCSD(T)": 20.9, "ωB97M-V in C-PCM": 26.2}, "range_over_the_methods_kJ_per_mol": 7.3, "that_range_as_percent_of_ωB97M-V's_barrier": 38, "by_ωB97M-V_it_runs": "from intermediate 1 to saddle 2", "its_parts_by_ωB97M-V_kJ_per_mol": {"energy_in_a_vacuum": 5.6, "the_continuum": 30.9, "zero_point_energy": -11.7, "thermal_enthalpy": 3.4, "minus_T_times_entropy": -9.1}, "the_same_rise_by_the_structures'_B3LYP-D4_kJ_per_mol": 15.2}, "rates": [{"celsius": 25, "barrier_by_ωB97M-V_kJ_per_mol": 19.1, "log10_of_the_rate_per_second_with_1_mol_per_L_of_etchant": {"ωB97M-V": 9.5, "PBE0-D3(BJ)": 8.3, "r²SCAN-D4": 8.5, "LC-ωPBE-D3(BJ)": 8.2, "CCSD(T)": 9.1, "ωB97M-V in C-PCM": 8.2}}, {"celsius": 80, "barrier_by_ωB97M-V_kJ_per_mol": 22.5, "log10_of_the_rate_per_second_with_1_mol_per_L_of_etchant": {"ωB97M-V": 9.5, "PBE0-D3(BJ)": 8.7, "r²SCAN-D4": 9.5, "LC-ωPBE-D3(BJ)": 9.2, "CCSD(T)": 8.5, "ωB97M-V in C-PCM": 7.5}}], "another_path": {"mechanism": "associative: the centre takes a new group, and the bond breaks afterwards", "points": ["the reactants' complex", {"point": "saddle 3", "what": "Between the two ends of its descents, Si2–F8 forms.", "unstable_mode_per_cm": "94i", "that_mode_mostly_changes": ["Si2–F8"], "free_energy_at_25_C_kJ_per_mol": {"ωB97M-V": 12.7, "PBE0-D3(BJ)": 19.0, "r²SCAN-D4": 12.0, "LC-ωPBE-D3(BJ)": 14.1, "CCSD(T)": 19.1, "ωB97M-V in C-PCM": 27.9}, "energy_without_thermal_terms_by_ωB97M-V_kJ_per_mol": -52.4, "centre": "Si2", "centre's_charge": 1.75, "centre's_neighbours": [{"atoms": "Si2–N7", "group": "NH₃, which leaves", "length_ang": 1.861, "bond_order": 0.52, "charge": -0.77, "hydrogen_bonds_accepted": 0}, {"atoms": "Si2–N1", "group": "NH₂", "length_ang": 1.718, "bond_order": 0.81, "charge": -1.0, "hydrogen_bonds_accepted": 1, "angle_from_the_leaving_atom": 106}, {"atoms": "Si2–N3", "group": "NH(Si)", "length_ang": 1.725, "bond_order": 0.78, "charge": -1.19, "hydrogen_bonds_accepted": 0, "angle_from_the_leaving_atom": 102}, {"atoms": "Si2–N5", "group": "NH(Si)", "length_ang": 1.7, "bond_order": 0.84, "charge": -1.17, "hydrogen_bonds_accepted": 0, "angle_from_the_leaving_atom": 108}, {"atoms": "Si2–F8", "group": "F", "length_ang": 2.447, "bond_order": 0.12, "charge": -0.68, "hydrogen_bonds_accepted": 2, "angle_from_the_leaving_atom": 73}]}, "intermediate 2", "saddle 2", "the products' complex"], "barrier_at_25_C_kJ_per_mol": {"ωB97M-V": 19.1, "PBE0-D3(BJ)": 26.7, "r²SCAN-D4": 24.4, "LC-ωPBE-D3(BJ)": 26.4, "CCSD(T)": 20.9, "ωB97M-V in C-PCM": 27.9}}, "net_reaction": {"about": "That bond's reaction with the neutral reagent, between separate molecules in the continuum with no explicit water, each at 1 mol/L but for water, which is pure. Against eight measured equilibria, ωB97M-V's net reactions are 28 kJ/mol (109%) too favourable for the four in which HF replaces a borate's OH, and 6 (47%) off on average for the rest. Against the NBS tables (Wagman et al., J. Phys. Chem. Ref. Data 11, Suppl. 2, 1982), ωB97M-V in SMD hydrates a lone HF 14 kJ/mol (43%) too weakly, and a water 4 kJ/mol (16%) too strongly, which by itself makes the side with HF too high.", "smiles": "F + N[Si](N)(N[SiH3])N[SiH3] >> N + N[Si](F)(N[SiH3])N[SiH3]", "free_energy_at_25_C_kJ_per_mol": {"ωB97M-V": -92.9, "PBE0-D3(BJ)": -88.8, "r²SCAN-D4": -96.0, "LC-ωPBE-D3(BJ)": -90.0, "CCSD(T)": -91.0, "ωB97M-V in C-PCM": -95.4}, "energy_without_thermal_terms_by_ωB97M-V_kJ_per_mol": -88.1}, "other_saddles_or_held_points": {"about": "These are the structures' own B3LYP-D4 energies, with no thermal terms, above the reactants' complex. None is on the paths above.", "list": [{"between": ["the products' complex", "an adduct"], "is_a_saddle": true, "energy_kJ_per_mol": -0.5, "changing_bonds_ang": ["Si–N 2.85"]}, {"between": ["an adduct", "an adduct"], "is_a_saddle": true, "energy_kJ_per_mol": 7.1, "changing_bonds_ang": ["Si–F 2.49"]}, {"between": ["an adduct", "an adduct"], "is_a_saddle": true, "energy_kJ_per_mol": 11.1, "changing_bonds_ang": ["N–H 1.45", "F–H 1.18", "O–H 1.17", "O–H 1.11"]}, {"between": ["an adduct", "an adduct"], "is_a_saddle": true, "energy_kJ_per_mol": 35.9, "changing_bonds_ang": ["F–H 1.27", "O–H 1.26", "O–H 1.11", "O–H 1.16"]}, {"between": ["the reactants' complex", "an adduct"], "is_a_saddle": true, "energy_kJ_per_mol": 39.1, "changing_bonds_ang": ["Si–O 2.51"]}, {"between": ["the reactants' complex", "an adduct"], "is_a_saddle": true, "energy_kJ_per_mol": 39.2, "changing_bonds_ang": ["Si–O 2.53"]}]}, "starts_in_the_search": 9429, "series": ["Si–NH₂, with NH₂ or NHSiH₃ on the centre, in which what changes is the number of NHSiH₃ groups on the centre", "Si(NHSiH₃)₂(NH₂)–NH₂ with each etchant"], "structures_ang": {"the separate cluster": ["N -2.078 -1.458 -0.126", "Si -0.740 -0.382 -0.084", "N -0.831 1.268 -0.572", "N 0.408 -1.050 -1.188", "Si 1.712 -0.251 -1.990", "N -0.308 -0.267 1.584", "Si 0.581 0.983 2.375", "H -2.837 -1.350 0.543", "H -2.434 -1.792 -1.020", "H -0.946 1.498 -1.558", "H -1.343 1.936 0.000", "H 0.391 -2.064 -1.290", "H 2.580 0.507 -1.050", "H 2.537 -1.284 -2.667", "H 1.243 0.717 -3.017", "H -0.499 -1.092 2.153", "H 1.868 1.288 1.695", "H -0.177 2.261 2.452", "H 0.874 0.532 3.760"], "the reactants' complex": ["N -2.148 -0.305 1.574", "Si -0.522 -0.192 1.109", "N 0.558 -0.716 2.314", "Si 1.680 -2.041 2.258", "N -0.151 -0.928 -0.377", "Si -1.236 -1.724 -1.466", "N -0.272 1.600 0.867", "F 1.842 2.080 -0.639", "O -2.113 2.308 -1.238", "O 2.663 -0.300 -1.254", "O 0.219 2.195 -2.669", "H -2.896 0.181 1.084", "H -2.494 -1.113 2.087", "H 0.512 -0.231 3.212", "H 2.858 -1.755 1.398", "H 1.036 -3.271 1.738", "H 2.154 -2.275 3.643", "H 0.809 -0.804 -0.733", "H -1.863 -2.921 -0.849", "H -0.450 -2.144 -2.651", "H -2.339 -0.832 -1.912", "H 0.632 1.813 0.348", "H -0.277 2.138 1.741", "H 0.878 2.152 -1.920", "H -1.028 1.980 0.257", "H -2.646 1.522 -1.430", "H 2.420 0.631 -0.987", "H 3.179 -0.650 -0.513", "H 0.326 1.360 -3.148", "H -1.331 2.240 -1.843"], "saddle 1": ["N 1.120 1.127 -0.541", "Si 0.256 0.211 0.828", "N -0.954 1.226 1.463", "Si -2.364 1.956 0.761", "N 1.484 0.126 2.038", "Si 2.799 -0.989 2.196", "N 0.108 -1.421 0.326", "F -1.329 0.397 -1.017", "O -0.372 -0.472 -3.307", "O -3.214 -1.434 -1.183", "O 1.916 -1.399 -1.988", "H 1.744 1.857 -0.180", "H 0.443 1.561 -1.179", "H -0.821 1.452 2.450", "H -3.471 1.029 0.433", "H -2.881 2.828 1.859", "H -2.089 2.859 -0.381", "H 1.533 0.922 2.673", "H 3.645 -0.538 3.327", "H 2.320 -2.369 2.470", "H 3.632 -1.056 0.965", "H 1.182 -1.120 -2.583", "H 1.443 -1.640 -1.162", "H 1.690 0.481 -1.113", "H 0.207 -2.132 1.050", "H -0.243 0.290 -3.891", "H -3.830 -1.273 -0.453", "H -2.533 -0.719 -1.093", "H -0.765 -0.098 -2.474", "H -0.660 -1.661 -0.295"], "intermediate 1": ["N 0.889 0.926 1.384", "Si -0.570 0.247 0.210", "N 0.586 -0.838 -0.549", "Si 0.289 -1.693 -2.030", "N -1.456 -0.296 1.603", "Si -2.972 -1.119 1.588", "N -0.747 1.861 -0.452", "F -1.817 -0.356 -0.835", "O 1.227 2.248 -2.370", "O 0.751 -2.908 1.515", "O 3.087 1.693 -0.427", "H 1.266 0.187 1.986", "H 1.687 1.295 0.836", "H 1.575 -0.639 -0.400", "H 1.578 -2.323 -2.426", "H -0.145 -0.826 -3.158", "H -0.714 -2.771 -1.863", "H -1.068 -0.131 2.529", "H -2.933 -2.424 0.878", "H -3.332 -1.391 3.007", "H -4.079 -0.324 0.992", "H 2.498 1.915 -1.190", "H -1.637 2.044 -0.914", "H 0.579 1.677 2.009", "H 1.149 1.565 -3.053", "H 0.468 2.076 -1.737", "H 0.106 -2.624 2.180", "H 0.664 -2.233 0.802", "H 3.590 2.503 -0.253", "H -0.519 2.659 0.141"], "intermediate 2": ["N 1.635 0.625 0.247", "Si -0.101 0.845 0.439", "N -1.158 -0.265 -0.385", "Si -1.755 -0.103 -1.992", "N -0.739 2.123 1.438", "Si -1.172 3.706 0.912", "N -0.066 -0.375 2.010", "F -0.131 1.905 -0.941", "O 0.567 -3.275 -1.333", "O 2.047 -1.078 -1.905", "O 0.807 -3.092 1.385", "H 2.122 1.433 -0.139", "H 2.174 0.276 1.038", "H -1.414 -1.134 0.077", "H -2.576 -1.312 -2.279", "H -2.629 1.084 -2.189", "H -0.690 -0.036 -3.030", "H -0.896 1.942 2.427", "H -0.033 4.491 0.366", "H -2.248 3.725 -0.114", "H -1.683 4.436 2.105", "H -1.001 -0.504 2.408", "H 0.520 -0.015 2.770", "H 1.117 -2.494 -1.607", "H 1.009 -4.046 -1.720", "H 1.889 -0.475 -1.115", "H 0.289 -1.323 1.782", "H 1.634 -0.617 -2.651", "H 0.743 -3.208 0.403", "H 1.742 -3.240 1.592"], "saddle 2": ["N -2.234 -0.159 0.755", "Si -0.620 -0.573 1.201", "N 0.621 -0.712 0.037", "Si 1.255 -2.161 -0.661", "N -0.031 0.068 2.674", "Si 1.627 0.352 3.077", "N -0.406 2.065 0.379", "F -0.878 -2.190 1.473", "O -0.144 0.157 -3.437", "O -2.416 -0.454 -2.041", "O 1.846 1.375 -1.970", "H 0.199 -0.679 -3.786", "H -2.527 0.811 0.849", "H 0.950 0.147 -0.408", "H 1.835 -3.067 0.364", "H 2.327 -1.771 -1.609", "H 0.235 -2.946 -1.409", "H -0.720 0.426 3.336", "H 1.683 0.779 4.498", "H 2.254 1.416 2.246", "H 2.444 -0.875 2.905", "H 1.594 2.305 -1.870", "H -0.976 2.639 1.004", "H -2.960 -0.776 1.120", "H 0.559 2.375 0.509", "H -0.944 -0.094 -2.908", "H -2.673 -1.375 -2.201", "H -2.345 -0.376 -1.049", "H 1.118 0.974 -2.505", "H -0.669 2.319 -0.575"], "the products' complex": ["N -0.278 -0.932 -1.627", "Si 1.002 0.194 -0.647", "N 2.331 -0.738 -1.261", "Si 4.003 -0.497 -0.905", "N 0.200 -0.159 0.848", "Si 0.620 0.441 2.410", "N -3.153 -1.183 1.759", "F 2.115 1.242 0.179", "O 0.416 1.483 -1.582", "O -3.032 -0.280 -0.879", "O -2.127 2.377 -0.967", "H -0.161 -0.843 -2.640", "H -1.269 -0.698 -1.416", "H 2.135 -1.529 -1.870", "H 4.327 -0.618 0.540", "H 4.755 -1.562 -1.624", "H 4.531 0.813 -1.369", "H -0.627 -0.751 0.828", "H 1.985 0.048 2.847", "H -0.350 -0.146 3.374", "H 0.527 1.920 2.529", "H -2.066 2.789 -0.092", "H -2.518 -1.958 1.968", "H -0.166 -1.927 -1.408", "H -3.066 -0.586 0.072", "H -2.942 -0.446 2.437", "H -4.096 -1.515 1.976", "H -2.822 0.679 -0.839", "H -1.207 2.088 -1.176", "H 0.933 2.294 -1.464"], "saddle 3": ["N -0.469 0.662 -1.090", "Si 0.155 0.643 0.510", "N -0.657 1.967 1.260", "Si -2.205 2.668 0.929", "N 1.780 0.750 0.997", "Si 3.134 -0.323 0.804", "N -0.614 -0.823 1.359", "F 1.184 -1.355 -0.457", "O -0.719 -3.059 -1.283", "O 2.037 -1.201 -2.938", "O -2.709 -1.051 -0.758", "H -0.638 1.582 -1.496", "H -0.017 0.061 -1.775", "H -0.232 2.302 2.126", "H -3.323 1.702 1.104", "H -2.280 3.168 -0.468", "H -2.402 3.800 1.865", "H 2.004 1.612 1.496", "H 2.978 -1.651 1.441", "H 3.659 -0.458 -0.574", "H 4.216 0.368 1.571", "H -0.714 -0.670 2.369", "H -1.554 -1.025 0.983", "H 0.017 -2.468 -0.997", "H -1.513 -2.501 -1.175", "H -0.046 -1.666 1.212", "H 2.844 -0.667 -2.927", "H 1.761 -1.254 -1.986", "H -3.586 -0.791 -1.078", "H -2.092 -0.325 -1.024"]}, "run_times": ["search by a learned potential (OrbMol-v2) plus a model of solvation (30 atoms): 1,098 s on 32 vCPUs (AMD EPYC).", "convergence of saddles, with the descents to their ends, by B3LYP-D4 in C-PCM water, in PySCF, 9 runs (30 atoms): 361 to 1,152 s each on 8 vCPUs (AMD EPYC, Intel Xeon).", "relaxation of the lowest candidates by B3LYP-D4 in C-PCM water, in PySCF, 6 runs (17 to 30 atoms): 163 to 616 s each on 8 vCPUs (AMD EPYC).", "vibrations by B3LYP-D4 in C-PCM water, in PySCF, 7 runs (30 atoms): 522 to 830 s each on 32 vCPUs (AMD EPYC, Intel Xeon).", "def2-TZVPD single points in PySCF, in four functionals in SMD water, and in ωB97M-V also in C-PCM and a vacuum, 19 runs (2 to 30 atoms): 11 to 1,786 s each on 4 vCPUs (AMD EPYC, Intel Xeon).", "search by a learned potential (OrbMol-v2) plus a model of solvation, 4 runs (11 to 19 atoms): 125 to 451 s each on 16 vCPUs (AMD EPYC).", "vibrations by B3LYP-D4 in C-PCM water, in PySCF, 2 runs (17 to 19 atoms): 234 to 304 s each on 16 vCPUs (AMD EPYC).", "relaxation of the lowest candidates by B3LYP-D4 in C-PCM water, in PySCF, 7 runs (2 to 11 atoms): 12 to 117 s each on 4 vCPUs (AMD EPYC, Intel Xeon).", "vibrations by B3LYP-D4 in C-PCM water, in PySCF, 4 runs (2 to 11 atoms): 7 to 113 s each on 4 vCPUs (AMD EPYC, Intel Xeon).", "search by a learned potential (OrbMol-v2) plus a model of solvation, 2 runs (2 to 4 atoms): 11 to 14 s each on 4 vCPUs (AMD EPYC)."]}